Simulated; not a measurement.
{"formula": "SrLaPd", "space_group": "C2/m", "property": "relaxed structure and formation energy", "method": {"name": "r²SCAN", "program": "our DFT code", "known_error": "On alloys and other crystals with few anions or none in our tests, it missed measured formation enthalpies by 0.05 eV per atom and volumes by 1.5% on average. Its competing phases and elements may have used any of our builds. Put on one zero, their energies agreed within 0.13 meV per atom in nine of ten, but about one magnetic run in fifty ended in another state."}, "notes": ["A learned potential took the relaxation's first steps, and DFT finished it. No distortion of lower symmetry was looked for, except any that an order of spins or orbitals brings, so the crystal may be unstable against one.", "The hull is built from a list of measured and predicted phases of these elements, in the same method. Most of those were relaxed by a learned potential and then loosely by DFT, which in a few left the potential's cell as it was.", "In our tests the cohesive energies of 22 transition metals missed by 0.4 eV per atom on average, and a compound carries its elements' errors in proportion.", "The states at the Fermi level are averaged over about 0.1 eV."], "caution": "Some of these results are doubtful; see the notes after them.", "structure": {"cell": {"a": 13.823, "b": 3.965, "c": 9.226, "beta": 126.47}, "sites": [["Sr", "4i", 0.1684, 0, 0.0786], ["La", "4i", 0.412, 0, 0.5875], ["Pd", "4i", 0.1099, 0, 0.6821]], "relaxed_in": "r²SCAN", "before_relaxation": {"source": "a calculated one from the Alexandria database", "space_group": "C2/m", "cell": {"a": 13.822, "b": 3.955, "c": 9.152, "beta": 125.61}, "sites": [["Sr", "4i", 0.1676, 0, 0.0788], ["La", "4i", 0.4128, 0, 0.5901], ["Pd", "4i", 0.1102, 0, 0.6815]]}}, "values": {"formation_energy_eV_per_atom": -0.483, "energy_above_hull_meV_per_atom": 80, "cohesive_energy_eV_per_atom": 3.76, "band_gap_eV": 0.0, "states_at_fermi_level_per_eV_per_atom": 0.74, "unenhanced_sommerfeld_coefficient_mJ_per_K2_per_mol_of_atoms": 1.75, "density_g_per_cm3": 5.44, "volume_Å3_per_atom": 33.89, "magnetic_order": "antiferromagnetic", "kind_of_order_is_decided_in_this_method": true, "net_moment_μB_per_formula_unit": 0.0, "dimensions_of_bonding": 3, "is_polar": false, "nearest_neighbours_Å": {"Pd–Pd": 2.9, "La–Pd": 3.05, "Sr–Pd": 3.19}, "neighbours": {"Sr": "3 Pd (2 at 3.19 and 1 at 3.24 Å), 1 La at 3.82 Å and 5 Sr (2 at 3.87 and 3 at 3.97 Å)", "La": "4 Pd (2 at 3.05 and 2 at 3.06 Å), 3 La (1 at 3.63 and 2 at 3.97 Å) and 1 Sr at 3.82 Å", "Pd": "1 Pd at 2.90 Å, 4 La (2 at 3.05 and 2 at 3.06 Å) and 3 Sr (2 at 3.19 and 1 at 3.24 Å)"}, "lowest_mixture_of_other_formulas": [{"formula": "LaPd", "space_group": "Cmcm", "share_of_atoms": 0.667, "formation_energy_eV_per_atom": -0.844, "structure_is_from": "the Materials Project"}, {"formula": "Sr", "share_of_atoms": 0.333}], "energy_above_that_mixture_meV_per_atom": 80}, "repeats": [{"of": "relaxation and ground state", "report": ["VASP relaxed SrLaPd again in r²SCAN, from our DFT code's structure and magnetic order, with VASP's own PAW files and energies of the elements. Our DFT code's values are in brackets.", "It has space group C2/m, with a = 13.811 Å (13.823 Å), b = 3.962 Å (3.965 Å), c = 9.224 Å (9.226 Å), β = 126.41° (126.47°), and no atom shifted by more than 0.002 Å within the cell.", "Formation energy: −0.487 eV per atom (−0.483).", "Volume: 33.85 Å³ per atom (33.89).", "Gap: 0.00 eV (0.00).", "Largest site moment: 0.06 μB (0.06).", "The repeat started only from the ground state's magnetic order, so it doesn't test which order is lowest."], "run_times": {"this_calculation": ["The learned potential PET-OMat, finite-difference Hessian to precondition DFT's relaxation (12 atoms): 9 s on 4 vCPUs (AMD EPYC)."]}}], "notes_on_the_results": {"notes": ["The formation energy is relative to fcc Sr (ferromagnetic in r²SCAN, unlike the real metal; the moments lower that metal by about 8 meV per Sr atom), double hcp La and fcc Pd (ferromagnetic in r²SCAN, unlike the real metal; the moments lower that metal by about 10 meV per Pd atom).", "Another structure of this formula, one from Alexandria in space group Cmcm, lies 46 meV per atom below the crystal. That structure has a formation energy of −0.529 eV per atom and 35.2 Å³ per atom, and is listed with 6 atoms in its primitive cell. On its own mesh of k-points, that structure's gap is zero in r²SCAN.", "Only some starts reach its moments, and DFT often gives such a metal moments that the real one lacks, so this one's may not be real.", "Against the structure on which the magnetic orders were first compared, the lowest one's relaxation strains the crystal by up to 2.5% and shifts atoms by up to 0.07 Å."]}, "run_times": {"relaxation_and_ground_state": ["The learned potential PET-MAD, first guess at the structure, which DFT may not use (6 atoms): 13 s on 4 vCPUs (AMD EPYC).", "Our DFT code, r²SCAN single point, 7 runs (6 atoms): from 7 s (200 k-points, light settings) to 84 s (200 k-points, spin-polarised, light settings) on 4 vCPUs (AMD EPYC), summing to 3.0 min.", "Our DFT code, r²SCAN single point, 7 runs (spin-polarised): from 16 s (6 atoms, 450 k-points) to 70 s (12 atoms, 96 k-points, light settings) on 16 vCPUs, summing to 4.2 min.", "Our DFT code, r²SCAN relaxation, 4 runs: from 13 s (6 atoms, 200 k-points, 6 steps) to 2.4 min (12 atoms, 96 k-points, spin-polarised, 5 steps) on 16 vCPUs (Intel Xeon), summing to 4.8 min.", "Our DFT code, r²SCAN single point with band energies (12 atoms, 225 k-points, bands at 168 k-points, spin-polarised): 1.8 min on 16 vCPUs (Intel Xeon).", "Together these used 3.1 vCPU-hours."]}}